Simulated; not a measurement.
{"conductor": "Rh (fcc)", "boundary": "Σ3 (111)[1-10] symmetric tilt boundary (the coherent twin)", "disorientation_deg": 60.0, "guest": "H", "series": ["The resistance that guests add to the Σ3 (111)[1-10] symmetric tilt boundary of Rh (fcc)", "The resistance that H adds to conductors' grain boundaries"], "method": "Landauer transmission at zero bias between two semi-infinite perfect crystals, from plane-wave PAW DFT in our DFT code, in r²SCAN, PBEsol and LAK (the meta-GGA of Lebeda, Aschebrock and Kümmel), all on one structure. The junction's potential comes from a slab of 70 atoms, with about 15 Å or more of each crystal, k-points that span 38 Å or more, a Gaussian smearing of 0.1 eV and no search for lower electronic states. Each crystal's potential comes from a bulk run of its own. The plane waves fade out smoothly around 510 eV in r²SCAN, 480 eV in PBEsol and 570 eV in LAK. The conductance per area, G, is averaged over the electrons' energies at 300 K, with the atoms at rest, and is summed over 1,438 inequivalent k-points in r²SCAN, which the program refined. With G₁ and G₂ the perfect crystals' ballistic conductances, the specific resistance is 1/G − (1/G₁ + 1/G₂)/2, a formula that takes the arriving electrons' directions to be randomised. 1 fΩ m² is 10⁻¹⁵ Ω m². Those sizes and methods are of the cell with 5.33 guests per nm². The clean boundary has the same cutoffs, in its own repeat.", "structure_found_by": "The clean boundary is flat, ordered and at 0 K. 3,485 trials on interatomic potentials, ranked by the learned potential PET-MAD, proposed its forms. r²SCAN relaxed the best in a periodic bicrystal, whose boundaries are about 13 Å apart, and this is the lowest that ended soundly, or the simplest that ties with it. It was then set between two perfect crystals at r²SCAN's lattice, which were held at the offset of that bicrystal's grains, and r²SCAN relaxed the 20 Å between them again, in a slab with about 7 Å or more of each. At 1.33 guests per nm², a learned potential proposed the guest's sites, r²SCAN relaxed 6 of them, and the lowest sound one was taken. Each denser cell starts from that site in a smaller repeat, with no new search, so it needn't be the lowest form at its coverage, and whether it would form wasn't calculated. Every cell was relaxed as a bicrystal with guests at one of its two boundaries, whose grains could part and slide, and then between perfect crystals as the clean one was. The guests are an ordered array, and not a random one. The dilute guest had no moment over 0.1 μB, so no cell has spin.", "tests": "On 15 ordered grain boundaries in 11 conductors, 25 Å of each crystal in the slab changed the resistance by at most 0.5%. Relaxing a region about 10 Å thicker around each of those boundaries changed its resistance by at most 2%. As a second code, SIESTA with TBtrans repeated 200 of our smaller ordered boundaries in PBEsol, on the same structures and by the same formula. Of those, 95 had a guest, and 183 were drawn at random. It gave no result on 2 more. Our DFT code's whole resistance differed from SIESTA's by a median 1.3%, and by at most 20%. In seven null tests, in which the guest was the host's own atom in a shaken supercell, the resistance came within 1.5% of the clean boundary's, and our margin for a real change is twice that. Without the refined run, what the guests add in the main method moved by a median 0.2% of the clean boundary's resistance, and by at most 3%, in 51 cells of 19 cases. A null test at copper's coherent twin was then 3.6% off, so without that run the margin is 7% at a boundary that reflects under a tenth.", "lab_check": "We found no usable measurement of what a known amount of an impurity adds to a boundary's resistance. On elemental metals' clean boundaries this method missed its lab check, as in earlier studies, since real polycrystals resisted up to several times as much.", "the_dilute_site": {"about": "In r²SCAN, PBEsol and RPBE, on r²SCAN's structures, scaled to each method's lattice, at a fixed length and at 0 K. A negative energy favours the boundary over the guest's lowest site in the bulk. In 20 tests, twice the area moved such an energy by about 0.04 eV on average (3 to 6% of the mean size), and by 0.2 eV at most. The lab check above isn't of these energies.", "sort": "an added atom", "distance_from_the_boundary's_plane_A": 1.1, "segregation_energy_eV": {"r²SCAN": 0.0, "PBEsol": 0.01, "RPBE": 0.01}}, "by_coverage": [{"guests_per_nm2": 1.33, "guests'_spacing_along_their_rows_and_between_those_A": [9.3, 8.1], "doubts": ["Some of these results are doubtful; see the notes after them."], "results": {"r²SCAN": {"specific_resistance_fOhm_m2": 0.0777, "conductance_per_fOhm_m2": 1.889, "perfect_crystal's_ballistic_conductance_per_fOhm_m2": 2.21, "percent_of_channels_reflected": 14.7, "program's_estimate_of_the_k_sum's_error_in_the_conductance_percent": 0.5}, "PBEsol": {"specific_resistance_fOhm_m2": 0.0807, "conductance_per_fOhm_m2": 1.867, "perfect_crystal's_ballistic_conductance_per_fOhm_m2": 2.2, "percent_of_channels_reflected": 15.1, "program's_estimate_of_the_k_sum's_error_in_the_conductance_percent": 0.5}, "LAK": {"specific_resistance_fOhm_m2": 0.0717, "conductance_per_fOhm_m2": 1.929, "perfect_crystal's_ballistic_conductance_per_fOhm_m2": 2.24, "percent_of_channels_reflected": 13.8, "program's_estimate_of_the_k_sum's_error_in_the_conductance_percent": 0.8}}, "clean_boundary's_specific_resistance_fOhm_m2": {"r²SCAN": 0.0736, "PBEsol": 0.078, "LAK": 0.0672}, "added_resistance_fOhm_m2": {"r²SCAN": 0.0041, "PBEsol": 0.0027, "LAK": 0.0045}, "added_as_percent_of_the_clean": {"r²SCAN": 6, "PBEsol": 3, "LAK": 7}, "agreement": "All 3 methods with a value have it raise the resistance, by 3% to 7%.", "in_r²SCAN": {"guest's_neighbours_within_1.25_times_its_shortest_bonds_A": {"Rh": [1.94, 1.94, 1.94, 1.95, 1.95, 1.95]}, "widening_over_the_clean_boundary_A": 0.02, "grains'_slide_from_the_start_A": 0.0, "largest_change_in_a_distance_under_3.5_A_from_the_start_A": 0.0, "guest's_Bader_charge_e": -0.12}, "notes_on_the_results": {"doubts": ["In r²SCAN and PBEsol and LAK this cell or the clean one lacks the second, refined self-consistent run, so their difference is less sure."]}}, {"guests_per_nm2": 3.2, "guests'_spacing_along_their_rows_and_between_those_A": [4.7, 6.7], "doubts": ["Some of these results are doubtful; see the notes after them."], "results": {"r²SCAN": {"specific_resistance_fOhm_m2": 0.085, "conductance_per_fOhm_m2": 1.862, "perfect_crystal's_ballistic_conductance_per_fOhm_m2": 2.21, "percent_of_channels_reflected": 15.8, "program's_estimate_of_the_k_sum's_error_in_the_conductance_percent": 0.4}, "PBEsol": {"specific_resistance_fOhm_m2": 0.0871, "conductance_per_fOhm_m2": 1.845, "perfect_crystal's_ballistic_conductance_per_fOhm_m2": 2.2, "percent_of_channels_reflected": 16.1, "program's_estimate_of_the_k_sum's_error_in_the_conductance_percent": 0.3}, "LAK": {"specific_resistance_fOhm_m2": 0.0802, "conductance_per_fOhm_m2": 1.895, "perfect_crystal's_ballistic_conductance_per_fOhm_m2": 2.23, "percent_of_channels_reflected": 15.2, "program's_estimate_of_the_k_sum's_error_in_the_conductance_percent": 0.4}}, "clean_boundary's_specific_resistance_fOhm_m2": {"r²SCAN": 0.0736, "PBEsol": 0.078, "LAK": 0.0672}, "added_resistance_fOhm_m2": {"r²SCAN": 0.0113, "PBEsol": 0.0091, "LAK": 0.0129}, "added_as_percent_of_the_clean": {"r²SCAN": 15, "PBEsol": 12, "LAK": 19}, "agreement": "All 3 methods with a value have it raise the resistance, by 12% to 19%.", "in_r²SCAN": {"guest's_neighbours_within_1.25_times_its_shortest_bonds_A": {"Rh": [1.93, 1.94, 1.94, 1.94, 1.94, 1.94]}, "widening_over_the_clean_boundary_A": 0.05, "grains'_slide_from_the_start_A": 0.0, "largest_change_in_a_distance_under_3.5_A_from_the_start_A": 0.07, "guest's_Bader_charge_e": -0.11}, "notes_on_the_results": {"doubts": ["In r²SCAN and PBEsol and LAK this cell or the clean one lacks the second, refined self-consistent run, so their difference is less sure."]}}, {"guests_per_nm2": 5.33, "guests'_spacing_along_their_rows_and_between_those_A": [4.7, 4.0], "doubts": ["Some of these results are doubtful; see the notes after them."], "results": {"r²SCAN": {"specific_resistance_fOhm_m2": 0.0977, "conductance_per_fOhm_m2": 1.821, "perfect_crystal's_ballistic_conductance_per_fOhm_m2": 2.22, "percent_of_channels_reflected": 17.8, "program's_estimate_of_the_k_sum's_error_in_the_conductance_percent": 0.7}, "PBEsol": {"specific_resistance_fOhm_m2": 0.0985, "conductance_per_fOhm_m2": 1.807, "perfect_crystal's_ballistic_conductance_per_fOhm_m2": 2.2, "percent_of_channels_reflected": 17.8, "program's_estimate_of_the_k_sum's_error_in_the_conductance_percent": 0.7}, "LAK": {"specific_resistance_fOhm_m2": 0.0958, "conductance_per_fOhm_m2": 1.84, "perfect_crystal's_ballistic_conductance_per_fOhm_m2": 2.23, "percent_of_channels_reflected": 17.6, "program's_estimate_of_the_k_sum's_error_in_the_conductance_percent": 0.7}}, "clean_boundary's_specific_resistance_fOhm_m2": {"r²SCAN": 0.0736, "PBEsol": 0.078, "LAK": 0.0672}, "added_resistance_fOhm_m2": {"r²SCAN": 0.0241, "PBEsol": 0.0205, "LAK": 0.0286}, "added_as_percent_of_the_clean": {"r²SCAN": 33, "PBEsol": 26, "LAK": 43}, "agreement": "All 3 methods with a value have it raise the resistance, by 26% to 43%.", "in_r²SCAN": {"guest's_neighbours_within_1.25_times_its_shortest_bonds_A": {"Rh": [1.94, 1.94, 1.94, 1.94, 1.94, 1.94]}, "widening_over_the_clean_boundary_A": 0.08, "grains'_slide_from_the_start_A": 0.0, "largest_change_in_a_distance_under_3.5_A_from_the_start_A": 0.04, "guest's_Bader_charge_e": -0.11}, "notes_on_the_results": {"doubts": ["In r²SCAN and PBEsol and LAK this cell or the clean one lacks the second, refined self-consistent run, so their difference is less sure."]}}], "the_boundary": {"about": "In r²SCAN, for the clean boundary in the periodic bicrystal. A bond joins atoms within 3.24 Å. An atom is disturbed if its neighbours lie, as a root mean square, over a tenth of the shortest bond from their places in either grain. So small an energy is sensitive to the k-points. ", "lattice_constants_A": [3.801, 3.801, 3.801], "energy_J_m2": 0.133, "excess_volume_A3_per_A2": 0.0, "repeat's_area_A2": 6.3, "the_boundary's_plane_is": "a mirror", "disturbed_atoms_per_nm2": 16.0, "net_bonds_missing_per_nm2": 0.0, "shortest_distances_A": {"bicrystal": {"Rh–Rh": 2.68}, "bulk": {"Rh–Rh": 2.69}}}, "structure_at_5.33_guests_per_nm2": {"guest's_place_among_the_atoms_between_counted_from_0": 12, "repeat_in_the_plane_A": [[4.0312, 2.3274, 0.0], [-4.0312, 2.3274, 0.0]], "lower_crystal": {"fills_the_heights_below_A": 3.286, "vectors_A": [[1.3437, -2.3274, 0.0], [2.6874, 0.0, 0.0], [1.3437, -0.7758, 2.1943]], "atoms_A": [["Rh", 0.67, 3.493, 6.577]]}, "atoms_between_A": [["Rh", 3.357, 1.941, 4.388], ["Rh", -2.017, 1.941, 4.388], ["Rh", 0.67, 1.941, 4.388], ["Rh", 0.67, 3.491, 6.581], ["Rh", 2.014, 1.166, 6.581], ["Rh", -0.675, 1.166, 6.581], ["Rh", 0.669, 0.389, 8.766], ["Rh", -0.675, 2.717, 8.776], ["Rh", 2.013, 2.717, 8.776], ["Rh", 0.669, 1.963, 10.958], ["Rh", -2.0, 1.93, 10.958], ["Rh", 3.337, 1.93, 10.958], ["H", 0.669, 0.39, 12.101], ["Rh", 0.668, 3.47, 13.237], ["Rh", -0.694, 1.176, 13.237], ["Rh", 2.031, 1.176, 13.237], ["Rh", -2.019, 1.941, 15.442], ["Rh", 3.355, 1.941, 15.442], ["Rh", 0.668, 1.942, 15.443], ["Rh", -0.675, 2.717, 17.622], ["Rh", 2.012, 2.717, 17.622], ["Rh", 0.668, 0.389, 17.626], ["Rh", 0.668, 3.493, 19.818], ["Rh", -0.675, 1.165, 19.818], ["Rh", 2.012, 1.165, 19.818], ["Rh", 3.356, 1.941, 22.012], ["Rh", 0.669, 1.941, 22.012], ["Rh", -2.019, 1.941, 22.012]], "upper_crystal": {"fills_the_heights_above_A": 23.114, "vectors_A": [[-1.3437, 2.3274, 0.0], [-2.6874, 0.0, 0.0], [-1.3437, 0.7758, 2.1943]], "atoms_A": [["Rh", 0.669, 3.493, 19.822]]}}, "notes_on_the_results": {"doubts": ["In r²SCAN the guest hardly binds to this boundary, if at all, so it wouldn't gather there. Its site lies 1.1 Å from the plane."]}, "run_times": ["r²SCAN relaxation between two leads, in our DFT code, 2 runs (15 to 46 atoms): 10 to 170 s each on 16 vCPUs (AMD EPYC, Intel Xeon 6975P-C).", "r²SCAN relaxation of a bicrystal and its third vector, in our DFT code, 2 runs (144 to 145 atoms): 52 to 280 s each on 32 vCPUs (AMD EPYC 9755).", "r²SCAN relaxation between two leads, in our DFT code, 2 runs (76 to 181 atoms): 207 to 846 s each on 32 vCPUs (AMD EPYC 9755).", "r²SCAN transmission in our DFT code, in which at least one calculation stopped for want of memory: 1,070 s on 32 vCPUs (Intel Xeon).", "r²SCAN transmission in our DFT code (277 atoms): 812 s on one H100.", "PBEsol transmission in our DFT code, in which at least one calculation stopped for want of memory (277 atoms): 1,223 s on 32 vCPUs (Intel Xeon).", "PBEsol transmission in our DFT code (277 atoms): 801 s on one H100.", "LAK transmission in our DFT code, in which at least one calculation stopped for want of memory: 863 s on 32 vCPUs (Intel Xeon).", "LAK transmission in our DFT code (277 atoms): 749 s on one H100.", "r²SCAN transmission in our DFT code, 2 runs (23 to 70 atoms): 243 to 1,910 s each on 16 vCPUs (Intel Xeon 6975P-C, Intel Xeon Platinum 8259CL).", "PBEsol transmission in our DFT code, 2 runs (23 to 70 atoms): 144 to 3,395 s each on 16 vCPUs (AMD EPYC 9755, Intel Xeon 6975P-C).", "LAK transmission in our DFT code, 2 runs (23 to 70 atoms): 253 to 2,348 s each on 16 vCPUs (AMD EPYC 9755, Intel Xeon 6975P-C).", "r²SCAN relaxation of a bicrystal and its third vector, in our DFT code, 4 runs (36 to 61 atoms): 14 to 143 s each on 16 vCPUs (AMD EPYC 9755, Intel Xeon 6975P-C).", "r²SCAN transmission in our DFT code (116 atoms): 2,273 s on 32 vCPUs (AMD EPYC).", "PBEsol transmission in our DFT code (116 atoms): 3,439 s on 32 vCPUs (AMD EPYC).", "LAK transmission in our DFT code (116 atoms): 5,304 s on 32 vCPUs (AMD EPYC 9755)."]}